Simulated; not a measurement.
{"step": "SiH2I2* → SiHI2* + H*", "covered_by": "(EtCp)*, 3 in the cell, or 1.9 a nm²", "abbreviations": {"EtCp": "ethylcyclopentadienyl, C7H9"}, "face": "NiSi(111)", "about": "Part of a network of reactions for the thermal atomic layer deposition of NiSi on itself. The slab was cut from the crystal at rev-vdW-DF2's lattice (a = 5.156, b = 3.364, c = 5.600 Å), and is 8.2 Å thick, with its lowest 57% of atoms held and Ni and Si outermost. In rev-vdW-DF2 it had the lowest surface energy, by only 1 to 3%, of 39 endings of 9 low-index faces that aren't polar, each in its smallest cell, at chemical potentials midway between those of the film's equilibria with its two neighbouring solids. In rev-vdW-DF2's tests of this slab with Cl, CO and an adatom, a finer k-mesh than the energies' moved an energy of adsorption by up to 0.01 eV (0.8%), a wider cell (where the site was the same) by 0.009 eV (0.7%), and more held layers by 0.03 eV (2.3%), where the percentages are of those energies' mean size.", "method": "Plane-wave PAW DFT in our DFT code. rev-vdW-DF2 made the structures and vibrations, from starts that learned potentials proposed, and r²SCAN+rVV10, optB88-vdW and RPBE are single points on those structures. optB88-vdW is close kin to rev-vdW-DF2, so their agreement shows little. RPBE has no dispersion, so it binds large fragments too weakly, to the slab and to each other. A star marks what is adsorbed. Energies are electronic, with no zero-point energy unless they say so. PET-MAD ran with D3 dispersion. The slab is Ni56Si64, with its lowest 68 atoms held, in a cell of 1.54 nm² by 27.5 Å, with a dipole correction. Its k-mesh is 2×2 shifted for structures and 3×3 shifted for energies, which are extrapolated from a Gaussian smearing of 0.2 eV. Each energy had a search for lower electronic states. rev-vdW-DF2's also tested for a magnet, and the other methods have spin only where it found one. In a bond or a structure the slab's atoms are marked (s) and the layer's (l), and z is from the slab's highest atom under the layer alone. Atoms count as bonded within 1.22 times the sum of their covalent radii plus 0.1 Å, and hollows of different stacking aren't told apart. Wavenumbers are with the slab held still, so by the reduced mass the stretch of a bond to one of its atoms is too low, by up to about half where that atom is much the lighter. The layer is held still too, so the stretch of a heavy atom's bond to one of its light atoms can be several times too low. The layer's copies are spectators, and whatever the equation names is added to them. Every structure has that same count, which stay whole on the slab but are arranged anew, and its energy is taken against the layer alone, as its own search arranged it, which needn't be the lowest way. What is added can squeeze the spectators into the rest of a small cell, which can cost more than on a wide face at this coverage. Only a metal atom that is added, bare or in a complex, may bond to spectators, and not if one of its ligands is their like. Any other bond to one counts as another species, and so as another step. Whether such a layer would form, or last at a process's temperature, isn't tested here. Each reactant and product is at its lowest found, in a cell of its own with the whole layer. But SiH2I2* was sought by landing the free molecule, so a lower form may lie behind a barrier. A path may pass through such a form, and the values still count from the given one.", "the_layer_alone_in_rev-vdW-DF2": {"copies_by_their_bonds": {"C to 1 Si (×3)": 3}}, "search": "The learned potential PET-MAD began 18 scans and 40 guesses with the bonds half made, tried tops in 160 further arrangements of the spectators, and refined the lowest. DFT tried 3 of its lowest paths, and a lower one may exist. Moves between sites, of the spectators too, are taken to be faster than the step.", "known_errors": ["Against 15 barriers of small molecules on Ru, Rh, Ir and NiAl, derived from measurements (three are those of functionals that match molecular beams, one of them RPBE), the mean absolute error was 0.41 eV (46% of the mean size) in rev-vdW-DF2, 0.50 (55%) in r²SCAN+rVV10, 0.35 (39%) in optB88-vdW and 0.16 (18%) in RPBE. On average rev-vdW-DF2 put the 7 from the gas 0.56 eV (77%) too low, the 5 splittings on the surface 0.29 eV (31%) too low and the 3 recombinations 0.28 eV (22%) too high. In rev-vdW-DF2, 29 differences between them of over 0.2 eV (0.87 on average) were 58% off, and 86% had the right sign. So rev-vdW-DF2 missed our pass mark (0.2 eV and 25%, with differences under 50% off and 85% right in sign). RPBE met it. Trends between faces are barely tested. No measured case had a halogen, a precursor or a large ligand, or was on Mo or a silicide.", "That check is of clean faces. Among spectators only two values were checked, water's binding among O on Ru and CO's barrier to burning among O on Rh (with 0.44 of a layer, against the measured 0.5), and the mean absolute error was 0.18 eV (20% of the mean size) in rev-vdW-DF2, 0.33 (37%) in r²SCAN+rVV10, 0.18 (21%) in optB88-vdW and 0.27 (30%) in RPBE. These are too few for a pass.", "A lower arrangement may exist. A fragment that is no step's reactant has seldom had such a start.", "Of 161 random states and tops on covered faces, a search twice as long from another seed found one lower by over 0.1 eV for 29 (18%), by 1.12 eV at most, and only a higher one for 25. It found one for 1 of the 2 that had none.", "In 14 random cases with no spin in the narrower cells, VASP's r²SCAN+rVV10 gave the saddles' heights over their two ends within 0.008 eV of this program's on average (1.0% of their mean size), and 0.04 eV at worst."], "outcome": "The top is a saddle that was converged on DFT's forces, with a negative curvature along its mode. DFT relaxations from its two sides gave the structures before and after it. Those could stop at 0.05 eV/Å, so either may be a shelf and no true minimum.", "top_above_the_reactants_eV": {"covered": {"rev-vdW-DF2": 0.03, "r²SCAN+rVV10": 0.04, "optB88-vdW": 0.02, "RPBE": -0.02, "range": "0.06 eV, of values near zero (0.02 eV without RPBE)"}}, "top_above_the_free_molecule_eV": {"covered": {"rev-vdW-DF2": -0.97, "r²SCAN+rVV10": -1.11, "optB88-vdW": -0.9, "RPBE": 0.36, "range": "1.47 eV, 176% of their mean size (0.21 eV without RPBE)", "signs": "differ, but only by RPBE's"}}, "top_above_the_products_eV": {"covered": {"rev-vdW-DF2": 1.13, "r²SCAN+rVV10": 1.18, "optB88-vdW": 1.36, "RPBE": 1.32, "range": "0.23 eV, 18% of their mean size (0.23 eV without RPBE)"}}, "reaction_energy_eV": {"covered": {"rev-vdW-DF2": -1.11, "r²SCAN+rVV10": -1.14, "optB88-vdW": -1.34, "RPBE": -1.35, "range": "0.24 eV, 19% of their mean size (0.23 eV without RPBE)", "signs": "agree"}}, "entrance": "PET-MAD pressed the molecule through the layer onto the slab and lifted it off in several ways, and DFT relaxed only the highest point of the lowest one or two, with the height of its centre held and springs that keep its bonds from stretching far, which can raise it. A point whose layer then moved by over 0.8 Å is passed over, so the easiest way in may be lower. It lay 6.0 Å from the slab, and at -0.20 eV against the free molecule in rev-vdW-DF2. So no clear barrier over the gas was seen, but the potential may hide one further in. The layer moved by up to 0.4 Å in that relaxation, so a point further in may lie higher.", "rates": {"about": "By transition-state theory, at kT/h over the highest in free energy of the top and the two sides, with no tunnelling, diffusion or count of equivalent paths. Where two fragments meet, a constant is per site, and is to be multiplied by both coverages. The adsorbate's atoms vibrate harmonically on a rigid slab, with imaginary modes and those under 50 cm⁻¹ raised to that, which understates the entropy of what is loosely bound. They leave out the layer's own vibrations and the entropy of its arrangements.", "°C": [200, 300, 400], "forward": {"rev-vdW-DF2_zero_point_change_to_the_top_eV": -0.04, "rev-vdW-DF2_prefactor_over_the_top_at_300_°C_per_s": "1.1e+12", "log10_rate_constant_per_s": {"rev-vdW-DF2": [12.1, 12.1, 12.1], "r²SCAN+rVV10": [12.0, 12.0, 12.0], "optB88-vdW": [12.2, 12.1, 12.1], "RPBE": [12.7, 12.6, 12.5], "range": [0.7, 0.6, 0.5], "range_without_RPBE": [0.2, 0.1, 0.1]}}, "backward": {"rev-vdW-DF2_zero_point_change_to_the_top_eV": -0.07, "rev-vdW-DF2_prefactor_over_the_top_at_300_°C_per_s": "1.3e+12", "log10_rate_constant_per_s": {"rev-vdW-DF2": [0.8, 2.8, 4.2], "r²SCAN+rVV10": [0.3, 2.4, 3.9], "optB88-vdW": [-1.6, 0.8, 2.5], "RPBE": [-1.2, 1.1, 2.8], "range": [2.4, 2.0, 1.7], "range_without_RPBE": [2.4, 2.0, 1.7]}}, "from_the_gas": {"about": "Of an ideal gas that is trapped at every collision, and then either leaves or takes this step, on 15 sites a nm². It assumes a free way to where the path begins, which may be a ready hole in the layer, so the real chance may be orders of magnitude lower.", "collisions_per_site_and_s_at_10_Pa": [4800.0, 4400.0, 4000.0], "log10_chance_per_collision_if_the_way_in_is_free": {"rev-vdW-DF2": [0.0, 0.0, 0.0], "r²SCAN+rVV10": [0.0, 0.0, 0.0], "optB88-vdW": [0.0, 0.0, 0.0], "RPBE": [-8.7, -8.0, -7.4], "range": [8.7, 8.0, 7.4], "range_without_RPBE": [0.0, 0.0, 0.0]}}}, "in_rev-vdW-DF2": {"apart": {"SiH2I2*": "Si to 1 Ni and 1 Si; H to 1 Ni", "H*": "H to 1 Si", "SiHI2*": "Si to 1 Si"}, "along_the_path": {"before": {"eV_against_the_top_on_the_structures_mesh": -0.03, "parting_Si2–H4_Å": 1.51, "bonded": "Si to 1 Ni and 1 Si; H to 1 Ni"}, "top": {"eV_against_the_top_on_the_structures_mesh": 0.0, "parting_Si2–H4_Å": 1.63, "bonded": "Si to 1 Ni and 1 Si; H to 1 Ni"}, "after": {"eV_against_the_top_on_the_structures_mesh": -0.31, "parting_Si2–H4_Å": 2.98, "bonded": "Si to 1 Ni and 1 Si; H to 1 Ni; H to 1 Si"}}, "at_the_top": {"bonds_to_the_slab_Å": {"Si2–Si(s)": [2.38], "Si2–Ni(s)": [2.42], "H3–Ni(s)": [1.59]}, "own_bonds_Å": {"I1–Si2": 2.54, "Si2–H3": 1.71, "Si2–H4": 1.63, "Si2–I5": 2.63}, "bader_charge_e": -0.41, "bader_charges_e": {"I1": -0.46, "Si2": 1.43, "H3": -0.42, "H4": -0.52, "I5": -0.44}, "work_function_eV": {"the_layer_alone": 3.83, "with_it": 4.23}, "wavenumbers_cm-1": "18 30 32 56 70 96 199 260 317 469 544 767 1007 1232 1522", "to_the_nearest_spectators_Å": ["H4–H(l) 2.29", "I5–H(l) 2.93", "I1–H(l) 3.24"], "structure_Å": "I1 0.00 0.00 3.68; Si2 -1.75 0.13 1.84; H3 -1.66 -1.54 1.48; H4 -2.41 1.56 1.42; I5 -3.91 -0.29 3.28; Ni(s) -1.80 -1.32 -0.09; Si(s) -0.35 0.55 -0.04; H(l) -2.48 3.04 3.17; H(l) -6.44 -1.43 2.33; H(l) 2.73 1.18 2.42"}}, "notes": ["Some of the clean face's values are from a cell of another width.", "The clean face's top is no saddle.", "In RPBE the reactant lies above the free molecule at this structure, so barriers and rates from that state mean little there."], "doubts": ["Some of these results are doubtful; see the notes after them."], "notes_on_the_results": {"doubts": ["On a rigid slab the saddle has no imaginary mode, so its lowest one is left out of the rates."]}, "run_times": ["a search for a fragment's layers with the learned potential PET-MAD (200 atoms): 2,948 s on 16 vCPUs (AMD EPYC).", "anneals by molecular dynamics, and relaxations with a learned potential, and not DFT (168 atoms): 89 s on one shared H100.", "relaxations with a learned potential, and not DFT (168 atoms): 2 s on one shared H100.", "rev-vdW-DF2 relaxation of a slab in our DFT code, 4 runs (168 atoms): 301 to 651 s each on 16 vCPUs (AMD EPYC).", "rev-vdW-DF2 single point on a slab in our DFT code, with a search for lower electronic states, 3 runs (168 to 173 atoms): 46 to 2,183 s each on 16 vCPUs (AMD EPYC, Intel Xeon).", "a search for a fragment's poses with the learned potential PET-MAD (125 atoms): 638 s on 16 vCPUs (Intel Xeon).", "a search for a step's saddles with the learned potential PET-MAD, 2 runs (125 to 173 atoms): 3,175 to 4,350 s each on 16 vCPUs (AMD EPYC, Intel Xeon).", "a search for a fragment's poses among spectators with the learned potential PET-MAD (173 atoms): 2,284 s on 16 vCPUs (AMD EPYC).", "rev-vdW-DF2 search for a saddle and its ends in our DFT code, with the learned potential PET-MAD choosing the steps (173 atoms): 2,012 s on 16 vCPUs (Intel Xeon).", "r²SCAN+rVV10 single point on a slab in our DFT code, with a search for lower electronic states, 2 runs (168 to 173 atoms): 475 to 1,133 s each on 16 vCPUs (AMD EPYC, Intel Xeon).", "optB88-vdW single point on a slab in our DFT code, with a search for lower electronic states, 2 runs (168 to 173 atoms): 131 to 164 s each on 16 vCPUs (AMD EPYC, Intel Xeon).", "RPBE single point on a slab in our DFT code, with a search for lower electronic states, 2 runs (168 to 173 atoms): 90 to 120 s each on 16 vCPUs (AMD EPYC).", "rev-vdW-DF2 force constants of an adsorbate by finite differences in our DFT code (173 atoms): 767 s on 16 vCPUs (AMD EPYC)."]}